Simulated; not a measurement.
{"material": "LaPt₅ on GaAs(110)", "family": "metallic compounds on III–V and II–VI semiconductors", "design": {"semiconductor": "GaAs", "face": "(110)", "contact": "LaPt5"}, "name": "LaPt₅ on GaAs(110)", "semiconductor": "GaAs", "semiconductor_face": "(110)", "contact": "LaPt5", "contact_structure": "relaxed from COD 1523073", "contact_space_group": "P6/mmm", "spin": "none, so any magnetic order is left out", "terminating_element": null, "segregated_element": null, "method": "Periodic cells of alternating semiconductor and contact, each with two interfaces and its own orientation of the contact, which takes the strain. The learned potential PET-MAD chose each cell's endings and arrangement. Our DFT code then relaxed all but the semiconductor's middle in r²SCAN (PAW, 480 eV). A barrier joins r²SCAN's Fermi level to the bulk's HSE06 band edges through the electrostatic potential in that middle, with spin–orbit coupling in the valence edge. It and the interface energy are means of the cell's two interfaces. The interface energy is against the bulk semiconductor and the strained contact, whose strain energy is the learned potential's, at the chemical potentials given, and against the pure element for any added atoms. A relaxation has settled once its forces are under 0.12 eV/Å and the next step promises under 0.03 eV, or once they are under 0.35 eV/Å and two steps have gained under 0.03 eV.", "check_against_measurements": {"summary": "This method failed its comparison with measurements on such contacts. Against 47 published barriers of cleanly laid contacts on III–V crystals, nearly all pure metals and two on an antimony-covered face, it was 0.30 eV off (root mean square), and 0.19 eV too low on average. The difference between two contacts on one crystal was 0.22 eV off, which is worse than the 0.17 eV of predicting none, though the difference between two semiconductors under one metal did beat that. These compounds, the ordered alloys and interface energies are unchecked. So these values are this method's, and aren't known to be a real contact's.", "properties": {}}, "notes": ["arsenic's chemical potential is against its layers as r²SCAN relaxed them, which lie much further apart than in grey arsenic", "every interface is clean and at 0 K; the search lets the outer 3 to 4 Å of each crystal mix, which for a reactive metal can take up most or all of the contact, as that may be only 11 Å thick", "the search is short and can miss the lowest arrangement, and the barriers have no image lowering or band bending", "the k-mesh is shifted to leave out the zone's centre, so states at a band's very edge aren't sampled; a negative barrier means that the Fermi level lies in the band, and its size is rough", "VASP supplied the band edges' small steps from the k-mesh to the true extrema, and the spin–orbit shift"], "caution": "Some of these results are doubtful; see the notes after them.", "electron_barrier_eV": 0.68, "hole_barrier_eV": 0.54, "hse06_band_gap_eV": 1.23, "interface_energy_J_per_m2": 0.5, "values_are": "means over the cells", "cells_without_a_result": 0, "barrier_standard_error_eV": 0.1, "barrier_standard_error_is": "from the 0.14 eV by which such a contact's cells usually scatter", "chemical_potentials_against_the_elements_eV": {"Ga": -0.45, "As": -0.45, "La": -2.51, "Pt": -0.5}, "cells": [{"contact_face": "(10-10)", "contact_strains_percent": [0.5, -5.1], "area_angstrom2": 91.0, "formula": "As52Ga52La16Pt64", "electron_barrier_eV": 0.61, "hole_barrier_eV": 0.62, "interface_energy_J_per_m2": 0.57, "k_mesh": [4, 2, 1], "largest_force_eV_per_angstrom": 0.061, "relaxation_settled": true, "thickest_mixed_layer_angstrom": 0.0, "contact_atoms": 80, "contact_atoms_over_3.6_angstrom_from_the_semiconductors": 60, "structure_from_the_learned_potential": {"lattice_angstrom": [[4.01, 5.671, 0.0], [-12.029, 5.671, 0.0], [3.486, -3.543, 42.704]], "species": ["Pt", "Pt", "Pt", "Pt", "Pt", "Pt", "Pt", "Pt", "Pt", "Pt", "Pt", "Pt", "Pt", "Pt", "Pt", "Pt", "La", "La", "La", "La", "Pt", "Pt", "Pt", "Pt", "Ga", "As", "As", "Ga", "Ga", "As", "As", "Ga", "As", "As", "As", "Ga", "Ga", "As", "Ga", "Ga", "Ga", "Ga", "Ga", "Ga", "As", "As", "As", "As", "Ga", "As", "Ga", "As", "Ga", "As", "Ga", "As", "Ga", "As", "Ga", "As", "Ga", "As", "Ga", "As", "Ga", "As", "Ga", "As", "Ga", "As", "Ga", "As", "Ga", "As", "Ga", "As", "Ga", "As", "Ga", "As", "Ga", "As", "Ga", "As", "Ga", "As", "Ga", "As", "Ga", "As", "Ga", "As", "Ga", "As", "Ga", "As", "Ga", "As", "Ga", "As", "Ga", "As", "Ga", "As", "As", "As", "As", "As", "Ga", "Ga", "Ga", "Ga", "Ga", "Ga", "As", "Ga", "Ga", "As", "As", "As", "Ga", "As", "As", "Ga", "Ga", "As", "As", "Ga", "Pt", "Pt", "Pt", "Pt", "La", "La", "La", "La", "Pt", "Pt", "Pt", "Pt", "Pt", "Pt", "Pt", "Pt", "Pt", "Pt", "Pt", "Pt", "Pt", "Pt", "Pt", "Pt", "La", "La", "La", "La", "Pt", "Pt", "Pt", "Pt", "Pt", "Pt", "Pt", "Pt", "Pt", "Pt", "Pt", "Pt", "Pt", "Pt", "Pt", "Pt", "Pt", "Pt", "Pt", "Pt", "La", "La", "La", "La", "Pt", "Pt", "Pt", "Pt"], "cartesian_positions_angstrom": [[-6.015, 5.26, -17.483], [-0.04, 2.429, -17.399], [-6.986, 9.526, -17.378], [-0.957, 6.669, -17.302], [-4.217, 3.545, -16.58], [-10.25, 6.376, -16.557], [-7.737, 7.044, -16.561], [-5.203, 7.719, -16.531], [-2.699, 8.445, -16.471], [0.791, 4.88, -16.415], [3.299, 5.61, -16.408], [-1.716, 4.204, -16.372], [-8.535, 4.555, -15.84], [-2.545, 1.708, -15.701], [-9.456, 8.816, -15.609], [-3.477, 5.993, -15.551], [-6.05, 5.227, -14.466], [0.106, 2.287, -14.387], [-6.89, 9.322, -14.324], [-1.018, 6.497, -14.226], [-8.958, 6.664, -14.007], [-3.136, 3.684, -13.958], [-3.802, 8.297, -13.894], [2.031, 5.489, -13.816], [-2.37, 1.934, -12.451], [-8.642, 4.761, -12.438], [0.429, 4.357, -12.219], [-4.968, 7.078, -12.193], [-9.522, 8.178, -12.114], [-8.388, 10.376, -12.09], [-4.323, 4.531, -12.025], [-2.336, 8.729, -11.957], [-1.988, 7.056, -10.105], [-6.033, 7.029, -10.007], [-2.046, 1.57, -10.022], [0.123, 5.621, -10.108], [-8.063, 5.573, -10.117], [-10.006, 7.074, -9.984], [-8.108, 11.465, -9.968], [-3.986, 5.634, -9.828], [-2.014, 8.442, -8.044], [-6.018, 8.527, -8.025], [-10.007, 8.512, -8.014], [-1.989, 2.886, -7.977], [-7.996, 4.219, -8.064], [0.016, 4.274, -8.045], [-8.024, 9.949, -8.035], [-4.024, 4.187, -7.927], [-8.019, 5.671, -6.015], [-6.015, 7.088, -6.015], [-4.01, 5.671, -6.015], [-2.005, 7.088, -6.015], [0.0, 0.0, -6.015], [-10.024, 7.088, -6.015], [0.0, 5.671, -6.015], [-2.005, 1.418, -6.015], [-6.015, 8.506, -4.01], [-8.019, 4.253, -4.01], [-6.015, 2.835, -4.01], [-4.01, 4.253, -4.01], [2.005, 2.835, -4.01], [-8.019, 9.924, -4.01], [-2.005, 2.835, -4.01], [0.0, 4.253, -4.01], [-8.019, 5.671, -2.005], [-6.015, 7.088, -2.005], [-4.01, 5.671, -2.005], [-2.005, 7.088, -2.005], [-12.029, 5.671, -2.005], [-10.024, 7.088, -2.005], [0.0, 5.671, -2.005], [-2.005, 1.418, -2.005], [-6.015, 8.506, 0.0], [-8.019, 4.253, 0.0], [-6.015, 2.835, 0.0], [-4.01, 4.253, 0.0], [2.005, 2.835, 0.0], [-8.019, 9.924, 0.0], [-2.005, 2.835, 0.0], [0.0, 4.253, 0.0], [-8.019, 5.671, 2.005], [-6.015, 7.088, 2.005], [-4.01, 5.671, 2.005], [-2.005, 7.088, 2.005], [0.0, 0.0, 2.005], [-10.024, 7.088, 2.005], [0.0, 5.671, 2.005], [-2.005, 1.418, 2.005], [-6.015, 8.506, 4.01], [-8.019, 4.253, 4.01], [-6.015, 2.835, 4.01], [-4.01, 4.253, 4.01], [-10.024, 8.506, 4.01], [-8.019, 9.924, 4.01], [-2.005, 2.835, 4.01], [0.0, 4.253, 4.01], [-8.019, 5.671, 6.015], [-6.015, 7.088, 6.015], [-4.01, 5.671, 6.015], [-2.005, 7.088, 6.015], [0.0, 0.0, 6.015], [-10.024, 7.088, 6.015], [0.0, 5.671, 6.015], [-2.005, 1.418, 6.015], [-4.028, 4.189, 7.929], [-8.03, 9.947, 8.033], [0.013, 4.272, 8.042], [-8.002, 4.217, 8.063], [-1.995, 2.885, 7.977], [-10.012, 8.509, 8.014], [-6.023, 8.526, 8.024], [-2.018, 8.442, 8.043], [-3.995, 5.638, 9.827], [-8.116, 11.461, 9.967], [-10.013, 7.068, 9.983], [0.119, 5.618, 10.101], [-8.069, 5.568, 10.118], [-2.051, 1.568, 10.021], [-6.044, 7.026, 10.007], [-1.991, 7.053, 10.103], [-2.342, 8.725, 11.948], [-4.338, 4.535, 12.025], [-8.405, 10.372, 12.089], [-9.537, 8.173, 12.108], [-4.99, 7.081, 12.196], [0.425, 4.355, 12.211], [-8.669, 4.761, 12.434], [-2.385, 1.941, 12.447], [2.014, 5.498, 13.812], [-3.813, 8.311, 13.885], [-3.155, 3.688, 13.958], [-8.979, 6.662, 14.007], [-1.041, 6.496, 14.224], [-6.916, 9.319, 14.327], [0.086, 2.293, 14.381], [-6.077, 5.231, 14.463], [-3.502, 5.998, 15.542], [-9.48, 8.819, 15.611], [-2.564, 1.711, 15.702], [-8.558, 4.552, 15.842], [-1.737, 4.211, 16.365], [3.28, 5.608, 16.409], [0.77, 4.884, 16.412], [-2.717, 8.441, 16.467], [-5.225, 7.721, 16.54], [-7.759, 7.048, 16.551], [-10.272, 6.377, 16.559], [-4.239, 3.549, 16.575], [-0.97, 6.674, 17.31], [-7.006, 9.53, 17.391], [-0.071, 2.426, 17.388], [-6.048, 5.256, 17.472], [-3.491, 5.968, 18.889], [-8.549, 4.55, 19.037], [-9.549, 8.814, 18.904], [-2.535, 1.708, 18.969], [-5.537, 3.097, 18.948], [-6.51, 7.411, 18.971], [-11.576, 5.968, 18.941], [-0.5, 4.569, 18.899], [-5.99, 5.263, 20.531], [-7.065, 9.513, 20.539], [0.002, 2.433, 20.517], [-1.034, 6.667, 20.52], [-1.776, 4.192, 21.303], [-2.778, 8.461, 21.361], [-7.782, 7.013, 21.35], [3.236, 5.624, 21.353], [-4.272, 3.464, 21.359], [-5.288, 7.765, 21.37], [-10.293, 6.313, 21.366], [0.733, 4.91, 21.344], [-3.542, 5.969, 22.13], [-8.53, 4.562, 22.231], [-9.54, 8.792, 22.143], [-2.498, 1.718, 22.203], [-1.037, 6.671, 23.68], [-6.027, 5.274, 23.78], [-7.059, 9.5, 23.745], [0.026, 2.426, 23.78], [-2.984, 3.885, 23.729], [-4.061, 8.078, 23.772], [-9.03, 6.708, 23.797], [1.979, 5.208, 23.755]]}, "structure_relaxed_in_r2scan": {"lattice_angstrom": [[4.01, 5.671, 0.0], [-12.029, 5.671, 0.0], [3.488, -3.554, 42.741]], "species": ["Pt", "Pt", "Pt", "Pt", "Pt", "Pt", "Pt", "Pt", "Pt", "Pt", "Pt", "Pt", "Pt", "Pt", "Pt", "Pt", "La", "La", "La", "La", "Pt", "Pt", "Pt", "Pt", "Ga", "As", "As", "Ga", "Ga", "As", "As", "Ga", "As", "As", "As", "Ga", "Ga", "As", "Ga", "Ga", "Ga", "Ga", "Ga", "Ga", "As", "As", "As", "As", "Ga", "As", "Ga", "As", "Ga", "As", "Ga", "As", "Ga", "As", "Ga", "As", "Ga", "As", "Ga", "As", "Ga", "As", "Ga", "As", "Ga", "As", "Ga", "As", "Ga", "As", "Ga", "As", "Ga", "As", "Ga", "As", "Ga", "As", "Ga", "As", "Ga", "As", "Ga", "As", "Ga", "As", "Ga", "As", "Ga", "As", "Ga", "As", "Ga", "As", "Ga", "As", "Ga", "As", "Ga", "As", "As", "As", "As", "As", "Ga", "Ga", "Ga", "Ga", "Ga", "Ga", "As", "Ga", "Ga", "As", "As", "As", "Ga", "As", "As", "Ga", "Ga", "As", "As", "Ga", "Pt", "Pt", "Pt", "Pt", "La", "La", "La", "La", "Pt", "Pt", "Pt", "Pt", "Pt", "Pt", "Pt", "Pt", "Pt", "Pt", "Pt", "Pt", "Pt", "Pt", "Pt", "Pt", "La", "La", "La", "La", "Pt", "Pt", "Pt", "Pt", "Pt", "Pt", "Pt", "Pt", "Pt", "Pt", "Pt", "Pt", "Pt", "Pt", "Pt", "Pt", "Pt", "Pt", "Pt", "Pt", "La", "La", "La", "La", "Pt", "Pt", "Pt", "Pt"], "cartesian_positions_angstrom": [[-6.007, 5.292, -17.515], [-0.042, 2.458, -17.438], [-6.997, 9.544, -17.396], [-0.956, 6.695, -17.332], [-4.204, 3.578, -16.62], [-10.241, 6.413, -16.604], [-7.725, 7.054, -16.553], [-5.201, 7.744, -16.562], [-2.696, 8.48, -16.523], [0.808, 4.904, -16.48], [3.304, 5.652, -16.45], [-1.705, 4.237, -16.379], [-8.546, 4.578, -15.835], [-2.555, 1.737, -15.676], [-9.437, 8.85, -15.626], [-3.476, 6.024, -15.564], [-6.046, 5.193, -14.526], [0.122, 2.314, -14.468], [-6.894, 9.354, -14.369], [-0.996, 6.488, -14.265], [-8.97, 6.661, -14.015], [-3.088, 3.759, -13.962], [-3.802, 8.284, -13.934], [2.04, 5.492, -13.854], [-2.29, 1.987, -12.465], [-8.652, 4.755, -12.426], [0.505, 4.322, -12.203], [-5.249, 7.162, -12.31], [-9.527, 8.119, -12.075], [-8.451, 10.345, -12.082], [-4.385, 4.574, -12.047], [-2.357, 8.712, -11.98], [-1.981, 7.061, -10.102], [-6.015, 7.024, -9.976], [-2.052, 1.558, -10.013], [0.118, 5.614, -10.095], [-8.027, 5.558, -10.086], [-9.998, 7.029, -9.936], [-8.119, 11.448, -9.956], [-3.981, 5.63, -9.866], [-1.998, 8.442, -8.047], [-6.024, 8.517, -8.023], [-10.01, 8.511, -8.007], [-1.998, 2.883, -7.976], [-7.998, 4.202, -8.038], [0.013, 4.268, -8.033], [-8.026, 9.941, -8.024], [-4.016, 4.205, -7.937], [-8.019, 5.671, -6.015], [-6.015, 7.088, -6.015], [-4.01, 5.671, -6.015], [-2.005, 7.088, -6.015], [0.0, 0.0, -6.015], [-10.024, 7.088, -6.015], [0.0, 5.671, -6.015], [-2.005, 1.418, -6.015], [-6.015, 8.506, -4.01], [-8.019, 4.253, -4.01], [-6.015, 2.835, -4.01], [-4.01, 4.253, -4.01], [2.005, 2.835, -4.01], [-8.019, 9.924, -4.01], [-2.005, 2.835, -4.01], [0.0, 4.253, -4.01], [-8.019, 5.671, -2.005], [-6.015, 7.088, -2.005], [-4.01, 5.671, -2.005], [-2.005, 7.088, -2.005], [-12.029, 5.671, -2.005], [-10.024, 7.088, -2.005], [0.0, 5.671, -2.005], [-2.005, 1.418, -2.005], [-6.015, 8.506, 0.0], [-8.019, 4.253, 0.0], [-6.015, 2.835, 0.0], [-4.01, 4.253, 0.0], [2.005, 2.835, 0.0], [-8.019, 9.924, 0.0], [-2.005, 2.835, 0.0], [0.0, 4.253, 0.0], [-8.019, 5.671, 2.005], [-6.015, 7.088, 2.005], [-4.01, 5.671, 2.005], [-2.005, 7.088, 2.005], [0.0, 0.0, 2.005], [-10.024, 7.088, 2.005], [0.0, 5.671, 2.005], [-2.005, 1.418, 2.005], [-6.015, 8.506, 4.01], [-8.019, 4.253, 4.01], [-6.015, 2.835, 4.01], [-4.01, 4.253, 4.01], [-10.024, 8.506, 4.01], [-8.019, 9.924, 4.01], [-2.005, 2.835, 4.01], [0.0, 4.253, 4.01], [-8.019, 5.671, 6.015], [-6.015, 7.088, 6.015], [-4.01, 5.671, 6.015], [-2.005, 7.088, 6.015], [0.0, 0.0, 6.015], [-10.024, 7.088, 6.015], [0.0, 5.671, 6.015], [-2.005, 1.418, 6.015], [-4.021, 4.204, 7.935], [-8.031, 9.94, 8.022], [0.009, 4.268, 8.031], [-8.003, 4.2, 8.035], [-2.003, 2.885, 7.973], [-10.015, 8.511, 8.005], [-6.029, 8.516, 8.02], [-2.003, 8.441, 8.045], [-3.99, 5.629, 9.863], [-8.127, 11.446, 9.953], [-10.006, 7.027, 9.932], [0.11, 5.615, 10.09], [-8.036, 5.555, 10.08], [-2.058, 1.558, 10.008], [-6.025, 7.021, 9.968], [-1.989, 7.058, 10.097], [-2.369, 8.706, 11.974], [-4.4, 4.573, 12.04], [-8.462, 10.342, 12.077], [-9.538, 8.116, 12.07], [-5.276, 7.165, 12.305], [0.494, 4.32, 12.195], [-8.668, 4.748, 12.414], [-2.32, 1.978, 12.457], [2.025, 5.487, 13.846], [-3.82, 8.282, 13.924], [-3.106, 3.751, 13.954], [-8.989, 6.653, 14.007], [-1.013, 6.486, 14.264], [-6.906, 9.357, 14.368], [0.1, 2.3, 14.453], [-6.07, 5.188, 14.51], [-3.5, 6.019, 15.547], [-9.461, 8.845, 15.601], [-2.567, 1.732, 15.673], [-8.557, 4.573, 15.838], [-1.727, 4.237, 16.371], [3.287, 5.638, 16.438], [0.789, 4.897, 16.472], [-2.711, 8.464, 16.507], [-5.221, 7.739, 16.558], [-7.748, 7.058, 16.542], [-10.261, 6.403, 16.592], [-4.225, 3.573, 16.602], [-0.966, 6.691, 17.332], [-7.013, 9.541, 17.399], [-0.065, 2.448, 17.416], [-6.043, 5.279, 17.494], [-3.486, 5.984, 18.915], [-8.541, 4.555, 19.049], [-9.535, 8.816, 18.924], [-2.532, 1.709, 18.975], [-5.526, 3.112, 18.967], [-6.5, 7.431, 18.984], [-11.578, 5.976, 18.956], [-0.511, 4.583, 18.92], [-5.994, 5.277, 20.554], [-7.059, 9.527, 20.56], [0.005, 2.445, 20.523], [-1.036, 6.678, 20.547], [-1.777, 4.192, 21.319], [-2.789, 8.477, 21.362], [-7.789, 7.02, 21.357], [3.228, 5.634, 21.361], [-4.277, 3.478, 21.368], [-5.296, 7.768, 21.395], [-10.301, 6.323, 21.378], [0.723, 4.917, 21.372], [-3.527, 5.985, 22.143], [-8.539, 4.573, 22.239], [-9.538, 8.802, 22.146], [-2.505, 1.73, 22.2], [-1.027, 6.67, 23.711], [-6.015, 5.273, 23.786], [-7.055, 9.496, 23.77], [0.03, 2.443, 23.782], [-2.987, 3.898, 23.743], [-4.052, 8.088, 23.781], [-9.044, 6.719, 23.806], [1.997, 5.224, 23.759]]}}, {"contact_face": "(10-11)", "contact_strains_percent": [4.5, -6.5], "area_angstrom2": 68.2, "formula": "As42Ga42La9Pt37", "electron_barrier_eV": 0.76, "hole_barrier_eV": 0.47, "interface_energy_J_per_m2": 0.44, "k_mesh": [6, 2, 1], "largest_force_eV_per_angstrom": 0.068, "relaxation_settled": true, "thickest_mixed_layer_angstrom": 3.5, "contact_atoms": 46, "contact_atoms_over_3.6_angstrom_from_the_semiconductors": 21, "structure_from_the_learned_potential": {"lattice_angstrom": [[0.0, 5.671, 0.0], [-12.029, 0.0, 0.0], [1.849, 1.922, 40.934]], "species": ["La", "La", "Pt", "Pt", "Pt", "Pt", "Pt", "Pt", "Pt", "Pt", "Pt", "Ga", "La", "La", "Pt", "Pt", "Pt", "Pt", "Ga", "As", "As", "As", "Ga", "Ga", "Pt", "As", "As", "As", "Ga", "Ga", "Ga", "Ga", "Ga", "Ga", "As", "As", "As", "Ga", "As", "Ga", "As", "Ga", "As", "Ga", "As", "Ga", "As", "Ga", "As", "Ga", "As", "Ga", "As", "Ga", "As", "Ga", "As", "Ga", "As", "Ga", "As", "Ga", "As", "Ga", "As", "Ga", "As", "Ga", "As", "Ga", "As", "Ga", "As", "Ga", "As", "Ga", "As", "Ga", "As", "As", "As", "As", "Ga", "Ga", "Ga", "Ga", "Ga", "As", "Ga", "As", "As", "As", "Ga", "As", "Ga", "Ga", "As", "Pt", "Ga", "As", "As", "As", "La", "Ga", "Pt", "Pt", "Pt", "Pt", "Pt", "La", "La", "Pt", "Pt", "Pt", "Pt", "Pt", "Pt", "Pt", "La", "La", "Pt", "Pt", "Pt", "Pt", "Pt", "Pt", "Pt", "Pt", "Pt", "Pt"], "cartesian_positions_angstrom": [[-9.893, 1.314, -17.941], [-3.918, 4.151, -17.666], [-7.162, 2.751, -17.454], [-7.107, 5.549, -17.46], [-0.984, 5.565, -17.417], [-0.996, 2.68, -17.323], [-2.902, 1.204, -16.085], [-11.228, 4.133, -15.956], [-5.546, 1.338, -15.744], [-9.018, 5.539, -15.517], [-8.95, 2.728, -15.39], [-1.686, 4.282, -15.31], [-6.403, 4.125, -14.753], [-11.666, 1.372, -14.611], [-3.443, 2.918, -14.006], [-7.633, 1.133, -13.674], [-2.048, 0.341, -13.519], [-10.229, 4.162, -13.458], [-5.097, 1.146, -13.273], [-0.316, 4.572, -12.299], [-4.432, 4.495, -12.258], [-8.13, 4.893, -12.202], [-9.08, 2.41, -12.113], [-1.85, 2.543, -12.171], [-6.48, 3.004, -11.928], [-6.01, 1.44, -10.078], [-10.013, 1.431, -10.03], [-2.034, 1.446, -10.002], [-0.024, 5.68, -10.088], [-4.018, 5.646, -10.058], [-8.015, 5.702, -9.862], [-10.041, 2.845, -8.031], [-5.984, 2.798, -8.039], [-2.006, 2.862, -8.006], [-12.028, 4.279, -8.048], [-4.012, 4.254, -8.031], [-8.004, 4.196, -7.978], [0.0, 0.0, -6.015], [-2.005, 1.418, -6.015], [-8.019, 0.0, -6.015], [-10.024, 1.418, -6.015], [-4.01, 0.0, -6.015], [-6.015, 1.418, -6.015], [-10.024, 2.835, -4.01], [0.0, 4.253, -4.01], [-6.015, 2.835, -4.01], [-8.019, 4.253, -4.01], [-2.005, 2.835, -4.01], [-4.01, 4.253, -4.01], [-8.019, 0.0, -2.005], [-10.024, 1.418, -2.005], [-4.01, 0.0, -2.005], [-6.015, 1.418, -2.005], [0.0, 0.0, -2.005], [-2.005, 1.418, -2.005], [-6.015, 2.835, 0.0], [-8.019, 4.253, 0.0], [-2.005, 2.835, 0.0], [-4.01, 4.253, 0.0], [-10.024, 2.835, 0.0], [-12.029, 4.253, 0.0], [-4.01, 0.0, 2.005], [-6.015, 1.418, 2.005], [0.0, 0.0, 2.005], [-2.005, 1.418, 2.005], [-8.019, 0.0, 2.005], [-10.024, 1.418, 2.005], [-2.005, 2.835, 4.01], [-4.01, 4.253, 4.01], [-10.024, 2.835, 4.01], [-12.029, 4.253, 4.01], [-6.015, 2.835, 4.01], [-8.019, 4.253, 4.01], [0.0, 0.0, 6.015], [-2.005, 1.418, 6.015], [-8.019, 0.0, 6.015], [-10.024, 1.418, 6.015], [-4.01, 0.0, 6.015], [-6.015, 1.418, 6.015], [-7.994, 4.236, 7.981], [-0.044, 4.233, 7.986], [-3.992, 4.28, 8.078], [-10.035, 2.871, 7.983], [-5.968, 2.839, 8.025], [-2.04, 2.791, 8.086], [-7.994, 5.751, 9.889], [-0.041, 5.649, 9.964], [-10.049, 1.367, 9.897], [-4.032, 5.621, 10.172], [-5.982, 1.441, 10.051], [-2.04, 1.415, 10.187], [-8.006, 4.289, 11.809], [-9.973, 2.825, 11.802], [-11.912, 4.291, 11.952], [-6.088, 2.764, 12.141], [-1.875, 2.902, 12.229], [-4.067, 4.219, 12.284], [-6.911, 1.248, 13.91], [-8.641, 5.045, 14.0], [-9.444, 1.77, 13.985], [-4.805, 5.741, 14.287], [-1.538, 2.25, 14.697], [-0.132, 5.255, 14.753], [-6.907, 3.248, 15.388], [-9.506, 3.548, 15.7], [-3.132, 0.75, 15.816], [-5.386, 4.876, 16.519], [-11.693, 2.217, 16.532], [-5.395, 2.002, 17.008], [-8.567, 0.663, 17.021], [-2.701, 3.515, 17.241], [-11.239, 5.068, 17.297], [-1.378, 0.71, 17.921], [-7.341, 3.511, 17.928], [-9.903, 3.081, 18.416], [-3.874, 0.428, 18.566], [-6.418, 0.318, 18.971], [-0.372, 3.234, 19.102], [-11.389, 0.436, 20.222], [-5.335, 3.209, 20.161], [-8.412, 4.668, 20.095], [-2.335, 1.872, 20.26], [-8.318, 1.824, 20.105], [-2.272, 4.707, 20.237], [-10.358, 3.227, 21.196], [-4.255, 0.39, 21.33], [-0.791, 3.25, 21.99], [-6.787, 0.403, 21.764], [-9.334, 0.359, 22.262], [-3.336, 3.276, 22.406]]}, "structure_relaxed_in_r2scan": {"lattice_angstrom": [[0.0, 5.671, 0.0], [-12.029, 0.0, 0.0], [1.873, 1.96, 40.906]], "species": ["La", "La", "Pt", "Pt", "Pt", "Pt", "Pt", "Pt", "Pt", "Pt", "Pt", "Ga", "La", "La", "Pt", "Pt", "Pt", "Pt", "Ga", "As", "As", "As", "Ga", "Ga", "Pt", "As", "As", "As", "Ga", "Ga", "Ga", "Ga", "Ga", "Ga", "As", "As", "As", "Ga", "As", "Ga", "As", "Ga", "As", "Ga", "As", "Ga", "As", "Ga", "As", "Ga", "As", "Ga", "As", "Ga", "As", "Ga", "As", "Ga", "As", "Ga", "As", "Ga", "As", "Ga", "As", "Ga", "As", "Ga", "As", "Ga", "As", "Ga", "As", "Ga", "As", "Ga", "As", "Ga", "As", "As", "As", "As", "Ga", "Ga", "Ga", "Ga", "Ga", "As", "Ga", "As", "As", "As", "Ga", "As", "Ga", "Ga", "As", "Pt", "Ga", "As", "As", "As", "La", "Ga", "Pt", "Pt", "Pt", "Pt", "Pt", "La", "La", "Pt", "Pt", "Pt", "Pt", "Pt", "Pt", "Pt", "La", "La", "Pt", "Pt", "Pt", "Pt", "Pt", "Pt", "Pt", "Pt", "Pt", "Pt"], "cartesian_positions_angstrom": [[-9.887, 1.316, -17.939], [-3.886, 4.129, -17.705], [-7.151, 2.726, -17.482], [-7.068, 5.532, -17.478], [-0.974, 5.554, -17.394], [-0.967, 2.676, -17.339], [-2.873, 1.251, -16.089], [-11.225, 4.112, -15.95], [-5.515, 1.366, -15.752], [-9.039, 5.564, -15.505], [-8.933, 2.775, -15.382], [-1.701, 4.254, -15.328], [-6.378, 4.158, -14.785], [-11.625, 1.345, -14.608], [-3.489, 2.906, -14.023], [-7.706, 1.182, -13.655], [-2.023, 0.355, -13.54], [-10.237, 4.164, -13.467], [-5.18, 1.155, -13.254], [-0.348, 4.568, -12.281], [-4.471, 4.501, -12.238], [-8.14, 4.878, -12.201], [-9.144, 2.426, -12.067], [-1.887, 2.561, -12.174], [-6.513, 3.044, -11.85], [-5.992, 1.433, -10.057], [-10.022, 1.405, -10.002], [-2.031, 1.451, -9.996], [-0.042, 5.666, -10.08], [-3.997, 5.645, -10.063], [-7.994, 5.701, -9.87], [-10.038, 2.845, -8.016], [-5.973, 2.812, -8.032], [-2.003, 2.859, -7.999], [-12.028, 4.274, -8.043], [-4.004, 4.263, -8.031], [-7.996, 4.198, -7.984], [0.0, 0.0, -6.015], [-2.005, 1.418, -6.015], [-8.019, 0.0, -6.015], [-10.024, 1.418, -6.015], [-4.01, 0.0, -6.015], [-6.015, 1.418, -6.015], [-10.024, 2.835, -4.01], [0.0, 4.253, -4.01], [-6.015, 2.835, -4.01], [-8.019, 4.253, -4.01], [-2.005, 2.835, -4.01], [-4.01, 4.253, -4.01], [-8.019, 0.0, -2.005], [-10.024, 1.418, -2.005], [-4.01, 0.0, -2.005], [-6.015, 1.418, -2.005], [0.0, 0.0, -2.005], [-2.005, 1.418, -2.005], [-6.015, 2.835, 0.0], [-8.019, 4.253, 0.0], [-2.005, 2.835, 0.0], [-4.01, 4.253, 0.0], [-10.024, 2.835, 0.0], [-12.029, 4.253, 0.0], [-4.01, 0.0, 2.005], [-6.015, 1.418, 2.005], [0.0, 0.0, 2.005], [-2.005, 1.418, 2.005], [-8.019, 0.0, 2.005], [-10.024, 1.418, 2.005], [-2.005, 2.835, 4.01], [-4.01, 4.253, 4.01], [-10.024, 2.835, 4.01], [-12.029, 4.253, 4.01], [-6.015, 2.835, 4.01], [-8.019, 4.253, 4.01], [0.0, 0.0, 6.015], [-2.005, 1.418, 6.015], [-8.019, 0.0, 6.015], [-10.024, 1.418, 6.015], [-4.01, 0.0, 6.015], [-6.015, 1.418, 6.015], [-7.994, 4.235, 7.979], [-0.048, 4.234, 7.983], [-3.998, 4.28, 8.075], [-10.04, 2.874, 7.98], [-5.972, 2.838, 8.026], [-2.042, 2.793, 8.081], [-7.996, 5.749, 9.888], [-0.045, 5.649, 9.965], [-10.056, 1.36, 9.882], [-4.041, 5.631, 10.163], [-5.989, 1.449, 10.059], [-2.042, 1.418, 10.175], [-8.041, 4.26, 11.773], [-9.986, 2.804, 11.796], [-11.919, 4.274, 11.936], [-6.128, 2.762, 12.164], [-1.886, 2.888, 12.235], [-4.088, 4.216, 12.252], [-6.881, 1.247, 13.975], [-8.591, 5.006, 13.999], [-9.421, 1.728, 13.97], [-4.793, 5.718, 14.271], [-1.535, 2.27, 14.681], [-0.109, 5.298, 14.706], [-6.918, 3.27, 15.411], [-9.55, 3.516, 15.704], [-3.122, 0.728, 15.801], [-5.377, 4.882, 16.507], [-11.696, 2.178, 16.563], [-5.382, 2.005, 17.005], [-8.591, 0.654, 17.056], [-2.689, 3.497, 17.254], [-11.259, 5.044, 17.268], [-1.367, 0.693, 17.98], [-7.334, 3.503, 17.932], [-9.902, 3.108, 18.427], [-3.885, 0.438, 18.573], [-6.414, 0.344, 18.968], [-0.373, 3.253, 19.106], [-11.357, 0.427, 20.226], [-5.317, 3.208, 20.147], [-8.414, 4.691, 20.069], [-2.349, 1.899, 20.252], [-8.307, 1.837, 20.088], [-2.264, 4.721, 20.238], [-10.337, 3.202, 21.183], [-4.234, 0.41, 21.318], [-0.764, 3.256, 21.976], [-6.754, 0.406, 21.73], [-9.273, 0.432, 22.266], [-3.296, 3.317, 22.394]]}}], "notes_on_the_results": {"notes": ["the chemical potentials given are in the middle of the range that the two crystals allow; the search could add or remove atoms at those, as if from a reservoir, and the interface energy includes what that gained; had the two crystals been their only source, with pure elements left over, the same cells would give about 1.1 J/m², or less if those elements reacted in turn", "in 1 of its 2 cells the two crystals have mixed, so the interface isn't abrupt: the barrier there is that of the mixed layer found, and not of the contact's own crystal and face, and the interface energy includes the heat of that reaction, as far as this thin cell and short search let it go", "the calculated gap is 0.2 to 0.4 eV narrower than the measured one"]}, "run_times": ["structure search with the learned potential PET-MAD, 2 runs (130 to 184 atoms): 424 to 547 s each on 16 vCPUs (AMD EPYC, Intel Xeon).", "r²SCAN relaxation in our DFT code (184 atoms): 220 s on 60 vCPUs (AMD EPYC).", "r²SCAN single point in our DFT code (184 atoms): 333 s on 60 vCPUs (AMD EPYC).", "r²SCAN relaxation in our DFT code (130 atoms): 156 s on 16 vCPUs (AMD EPYC).", "r²SCAN single point in our DFT code (130 atoms): 142 s on 16 vCPUs (AMD EPYC)."]}